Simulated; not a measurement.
{"formula": "KLiMnSe2", "space_group": "I-4m2", "property": "band gap", "method": {"name": "HSE06, without phonons or spin–orbit coupling", "program": "dft", "known_error": "In our tests on eight chalcogenides of divalent manganese, HSE06 missed the measured gap by 0.3 eV on average, and was about 1 eV too narrow in the one oxide."}, "notes": ["Whether the gap is direct is judged in the zone of the magnetic cell, which is twice as large as the crystal's primitive cell and folds its bands.", "Excitations within a partly filled d shell can absorb light far below this gap.", "The remaining notes are on the crystal's structure and ground state.", "r²SCAN can choose the wrong magnetic order, or give one to a crystal that really has none."], "structure": {"cell": {"a": 4.188, "c": 13.765}, "sites": [["K", "2a", 0, 0, 0], ["Li", "2c", 0, 0.5, 0.25], ["Mn", "2d", 0, 0.5, 0.75], ["Se", "4e", 0, 0, 0.3547]], "relaxed_in": "r²SCAN", "starting_structure": "a calculated one, made by putting other elements into a structure from the Materials Project or the Crystallography Open Database and relaxing it with the learned potential PET-OMat"}, "values": {"band_gap_eV": 3.01, "gap_type": "indirect", "least_direct_gap_eV": 3.37}, "ground_state": {"method": "r²SCAN", "program": "dft", "energy_above_hull_meV_per_atom": 0, "band_gap_eV": 2.28, "magnetic_order": "antiferromagnetic"}, "run_times": {"this_property": ["HSE06 single point with band energies (10 atoms, 36 k-points, bands at 5 k-points, spin-polarised): 50 s on 16 vCPUs (Intel Xeon)."]}}